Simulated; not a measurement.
{"formula": "MnS3O9", "space_group": "Cc", "property": "relaxed structure and formation energy", "method": {"name": "r²SCAN+U (U = 1.7 eV on Mn)", "program": "dft", "known_error": "On oxides and halides with a U in our tests, it missed measured formation enthalpies by 0.03 eV per atom and volumes by 1% on average. Its competing phases and elements may have used any of our builds. Put on one zero, their energies agreed within 0.13 meV per atom in nine of ten, but about one magnetic run in fifty ended in another state."}, "notes": ["DFT took every step of the relaxation. No distortion of lower symmetry was looked for, except any that an order of spins or orbitals brings, so the crystal may be unstable against one.", "The hull is built from a list of measured and predicted phases of these elements, in the same method. Most of those were relaxed by a learned potential and then loosely by DFT, which in a few left the potential's cell as it was.", "The energies of the metals with a U, and of O₂, F₂ and Cl₂, each have a shift that is fitted to measured formation enthalpies.", "A label such as S1 counts that element's sites, in the structure's order.", "The formation energy is relative to Mn's fitted energy, orthorhombic S₈ and O₂'s fitted energy.", "Our list of phases has no other structure of this formula, so none was compared.", "In our tests on oxides of divalent Mn or Ni, the gap in r²SCAN with a U was mostly too narrow, by up to 1.8 eV.", "r²SCAN+U can choose the wrong magnetic order, or give one to a crystal that really has none."], "caution": "Some of these results are doubtful; see the notes after them.", "values": {"formation_energy_eV_per_atom": -1.491, "energy_above_hull_meV_per_atom": 35, "band_gap_eV": 2.04, "gap_is_direct": false, "least_direct_gap_eV": 2.08, "density_g_per_cm3": 2.57, "volume_Å3_per_atom": 14.66, "magnetic_order": "antiferromagnetic", "kind_of_order_is_decided_in_this_method": true, "net_moment_μB_per_formula_unit": 0.0, "dimensions_of_bonding": 3, "is_polar": true, "nearest_neighbours_Å": {"S–O": 1.42, "Mn–O": 2.11}, "neighbours": {"Mn": "6 O (5 at 2.11 to 2.26 and 1 at 2.57 Å)", "S1": "4 O at 1.43 to 1.63 Å", "S2": "2 O at 1.44 and 1.45 Å (115° apart)", "S3": "4 O (1 at 1.42, 2 at 1.46 and 1 at 1.65 Å)", "O1, O2, O3, O8 and O9": "1 S at 1.45 to 1.46 Å and 1 Mn at 2.11 to 2.26 Å (S–O–Mn 130 to 149°)", "O4": "2 S at 1.63 and 1.65 Å (124° apart)", "O5 and O7": "1 S at 1.42 to 1.43 Å", "O6": "1 S at 1.44 Å and 1 Mn at 2.57 Å (S–O–Mn 120°)"}, "lowest_mixture_of_other_formulas": [{"formula": "MnS2O7", "space_group": "C2", "share_of_atoms": 0.769, "formation_energy_eV_per_atom": -1.643, "structure_is_from": "our own calculations"}, {"formula": "SO2", "space_group": "Aea2", "share_of_atoms": 0.231, "formation_energy_eV_per_atom": -1.137, "structure_is_from": "the Materials Project"}], "energy_above_that_mixture_meV_per_atom": 35, "lower_form_from_a_second_start": {"space_group": "Cc", "cell": {"a": 15.862, "b": 6.073, "c": 10.393, "beta": 133.3}, "sites": [["Mn", "4a", 0, 0.2804, 0], ["S", "4a", 0.1524, 0.4142, 0.8897], ["S", "4a", 0.2393, 0.0957, 0.7375], ["S", "4a", 0.3926, 0.4264, 0.6602], ["O", "4a", 0.0681, 0.5114, 0.2079], ["O", "4a", 0.1156, 0.4361, 0.9842], ["O", "4a", 0.1262, 0.0032, 0.1014], ["O", "4a", 0.2526, 0.4032, 0.4765], ["O", "4a", 0.2018, 0.1994, 0.9137], ["O", "4a", 0.3299, 0.0603, 0.364], ["O", "4a", 0.415, 0.2229, 0.7478], ["O", "4a", 0.4011, 0.3752, 0.2467], ["O", "4a", 0.4469, 0.4523, 0.5917]]}}, "structure": {"cell": {"a": 15.583, "b": 7.318, "c": 9.073, "beta": 132.54}, "sites": [["Mn", "4a", 0, 0.2572, 0], ["S", "4a", 0.145, 0.4371, 0.8723], ["S", "4a", 0.2619, -0.0082, 0.8761], ["S", "4a", 0.3827, 0.436, 0.6676], ["O", "4a", 0.0468, 0.4455, 0.2202], ["O", "4a", 0.1232, 0.3341, 0.9813], ["O", "4a", 0.1415, 0.0675, 0.244], ["O", "4a", 0.2423, 0.4129, 0.5359], ["O", "4a", 0.1918, 0.3337, 0.806], ["O", "4a", 0.319, 0.0377, 0.3026], ["O", "4a", 0.4339, 0.3117, 0.8287], ["O", "4a", 0.4083, 0.3704, 0.2207], ["O", "4a", 0.3917, 0.3868, 0.5226]], "relaxed_in": "r²SCAN+U (U = 1.7 eV on Mn)", "before_relaxation": {"source": "a calculated one from the Alexandria database", "space_group": "Cc", "cell": {"a": 14.741, "b": 7.55, "c": 9.894, "beta": 130.61}, "sites": [["Mn", "4a", 0, 0.2246, 0], ["S", "4a", 0.1374, 0.4579, 0.8567], ["S", "4a", 0.2629, 0.0177, 0.8021], ["S", "4a", 0.3619, 0.3787, 0.6746], ["O", "4a", 0.0571, 0.4364, 0.1946], ["O", "4a", 0.0737, 0.3728, 0.9067], ["O", "4a", 0.1346, 0.0001, 0.1508], ["O", "4a", 0.2162, 0.3794, 0.5076], ["O", "4a", 0.2214, 0.3471, 0.8686], ["O", "4a", 0.3294, 0.1341, 0.3151], ["O", "4a", 0.3741, 0.2038, 0.7473], ["O", "4a", 0.3887, 0.4708, 0.287], ["O", "4a", 0.4202, 0.3942, 0.5997]]}}, "notes_on_the_results": {"notes": ["The crystal's relaxation moved far from the starting structure.", "Through its 6 O, Mn shares corners with 6 S. Through their 4 O, S1 and S3 each share corners with 2 Mn and 1 S (S–O–S 124°). Through its 2 O, S2 shares corners with 2 Mn.", "Started from a learned potential's guess instead, DFT relaxes the crystal into another form, with space group Cc and 14.01 Å³ per atom, which is 11 meV per atom lower, and which the energy above the hull doesn't count. That form is antiferromagnetic, with moments of up to 4.29 μB within atomic spheres.", "Neighbours in that form: Mn has 6 O at 2.15 to 2.25 Å. S1 has 4 O (3 at 1.45 and 1 at 1.61 Å). S2 has 2 O at 1.45 Å (114° apart). S3 has 4 O (3 at 1.43 to 1.46 and 1 at 1.67 Å). O1, O2, O3, O6, O8 and O9 have 1 S at 1.45 to 1.46 Å and 1 Mn at 2.15 to 2.25 Å (S–O–Mn 133 to 153°). O4 has 2 S at 1.61 and 1.67 Å (128° apart). O5 and O7 have 1 S at 1.43 to 1.45 Å.", "The other values and the later notes are of the crystal, and not of that form.", "Occupations of the d shells' natural orbitals, out of 1 for each spin, with U = 1.7 eV on Mn: Mn, majority 1.00 × 2, 0.99 × 2, 0.98 and minority 0.09, 0.05, 0.03, 0.02 × 2.", "The band gap is indirect, from the zone-boundary point k = (0.5, 0.5, −0.5) to the zone-boundary point k = (0.5, 0.5, 0). The least direct gap lies at a point near k = (0.88, 0.23, −0.08). Here k is in the reciprocal axes of the conventional cell."]}, "run_times": {"relaxation_and_ground_state": ["The learned potential PET-OMat, first guess at the structure, which DFT may not use (26 atoms): 23 s on 4 vCPUs (AMD EPYC).", "r²SCAN+U single point (26 atoms, 24 k-points, spin-polarised): 36 s on 4 vCPUs (AMD EPYC).", "r²SCAN+U single point, 36 runs (spin-polarised): from 10 s (26 atoms, 30 k-points, light settings) to 66 s (52 atoms, 64 k-points, light settings) on 16 vCPUs (AMD EPYC), summing to 13 min.", "r²SCAN+U relaxation, 7 runs (26 atoms, spin-polarised): from 18 s (30 k-points, 2 steps) to 97 s (24 k-points, 21 steps) on 16 vCPUs (AMD EPYC), summing to 5.1 min.", "r²SCAN+U single point with band energies, 2 runs (26 atoms, 100 k-points, spin-polarised): 56 s (bands at 118 k-points) and 93 s (bands at 125 k-points) on 16 vCPUs (AMD EPYC).", "Together these used 5.6 vCPU-hours."]}}